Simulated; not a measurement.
{"formula": "AuScSnSe3", "space_group": "Pnma", "property": "Bader charges", "method": {"name": "r²SCAN+rVV10, with Bader's analysis of the density", "program": "our DFT code", "known_error": "In our tests on over 100 crystals, our DFT code's and VASP's mean charges of an element differed by 0.01 e in the median, and by about 0.3 e at most, in perchlorates, where our DFT code's match a calculation with all the electrons."}, "notes": ["Sites are numbered by element in the order of the structure's list, and are given only where an element's atoms differ by 0.05 e or more.", "A Bader charge is not an oxidation state: in a salt it's usually smaller, and in an alloy it also counts how the atoms share the space.", "Our own script averages the atoms' charges, and gives any maximum of the density on a bond between two like atoms of a non-metal or metalloid to those atoms.", "The values leave out spin–orbit coupling."], "caution": "The crystal's structure or ground state is in some doubt; see the notes after the results.", "structure": {"cell": {"a": 9.933, "b": 3.944, "c": 14.988}, "sites": [["Au", "4c", 0.1865, 0.25, 0.1498], ["Sc", "4c", 0.161, 0.25, 0.4618], ["Sn", "4c", 0.0136, 0.25, 0.7978], ["Se", "4c", 0.1595, 0.25, 0.9893], ["Se", "4c", 0.2894, 0.25, 0.2972], ["Se", "4c", 0.5028, 0.25, 0.8924]], "relaxed_in": "r²SCAN+rVV10", "starting_structure": "a calculated one from the Open Quantum Materials Database"}, "values": {"mean_charges_e": {"Au": -0.16, "Sc": 1.8, "Sn": 1.04, "Se": -0.89}, "charges_of_unlike_sites_e": {"Se1": -0.83, "Se2": -0.7, "Se3": -1.15}, "mean_basin_volumes_Å3": {"Au": 25.7, "Sc": 11.0, "Sn": 21.6, "Se": 29.5}}, "ground_state": {"method": "r²SCAN+rVV10", "program": "our DFT code", "energy_above_hull_meV_per_atom": 46, "magnetic_order": "none"}, "notes_on_the_results": {"notes": ["The remaining notes are on the crystal's structure and ground state.", "In r²SCAN+rVV10, a gap as narrow as this crystal's is often half the real one, or less."]}, "run_times": {"this_property": ["Our DFT code, r²SCAN+rVV10 single point with Bader charges (24 atoms, 72 k-points): 29 s on 16 vCPUs (AMD EPYC)."]}}